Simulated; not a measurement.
{"property": "hyperfine couplings of a paramagnetic defect, as ESR and ENDOR would see them", "host": "α-quartz SiO₂", "formula": "SiO2", "defect": "B on a site of Si next to an interstitial Na", "symbol": "B_Si–Na_i", "charge": -1, "spin_S": "1/2", "method": "Every coupling is calculated by DFT, and not measured, in the plane-wave PAW program VASP 6.6.1 (a patched build), with the tensors as in Szász, Hornos, Marsman and Gali (Phys. Rev. B 88, 075202). Each is under its method's name: the screened hybrid HSE06; DD-PBE0, an unscreened hybrid with a share of 1/ε∞ = 0.417 of exact exchange (with ε∞ from r²SCAN in our DFT code); the meta-GGA r²SCAN; or the GGA PBEsol. With less exact exchange a trapped carrier tends to spread further. The cell has 144 sites, on r²SCAN's lattice from our DFT code, with the Γ point alone, a cutoff of 400 eV and the PAW files B, Na_pv, O and Si_GW. The starting structure and the spin came from an earlier search over sites, shapes and spins, in r²SCAN and HSE06 in our DFT code. HSE06 relaxed it at that spin, aiming at forces under 0.05 eV/Å. Each method was then made self-consistent at that one structure and spin, from HSE06's orbitals. The contact term includes VASP's perturbative term for the core's polarisation at B and O, which VASP finds with a GGA's potential in every method. It leaves out the frozen core's polarisation at Na and Si. The calculation is scalar-relativistic, with no spin–orbit coupling, and so has no g shift and no orbital term. It has no vibrations either. Nuclear spins, moments and abundances are from EasySpin's table, after Stone (IAEA INDC(NDS)-0658 and 0650).", "lab_check": "For nuclei other than transition-metal guests' own, the method passed its check against 73 measured couplings of 45 centres: HSE06's median error in a coupling's size was 7%, with 65 within 30%. DD-PBE0's was 7%, r²SCAN's 10% and PBEsol's 19%. HSE06's median error in 16 measured quadrupole couplings' sizes was 8%, and 58 of 71 centres had the point group of their source's model. Signs weren't checked, and many of the measured values were read from abstracts or from others' tables. Another 8 measured centres have no finished calculation.", "known_error": "In tests in HSE06 on a few centres, the largest coupling of the atom with the most spin changed by up to 7% in a cell twice as large (5 centres, in SiC, AlN, Si₃N₄ and HfO₂), by up to 3% with a higher cutoff and finer grids (9 centres), and by under 1% when relaxed further (10). In the first two of those tests, weaker couplings changed by up to 11% and 6%. All of those were at the Γ point. For five more centres in smaller cells of InGaZnO₄, In₂O₃ and ZnO, three of them at a mean-value point, the higher cutoff and finer grids changed none by over 4%. In narrower gaps the spin reaches further, and the errors are larger: for Se⁺ in Si, in PBEsol, 512 sites on a mesh changed the nearest Si's coupling by about 20%, and a weaker one by over a factor of two. Each PAW file was tested on a few small radicals or free ions, against all-electron X2C in PySCF in the same functional, with the coupling's operator by our own code. Each isotope below has VASP's error in a for the worst test with s-like spin, and for the worst with pure p or d spin, whose a comes from polarisation alone, where there was such a test. Those errors are percentages of the all-electron HSE06 value, and a positive one lies on the side away from zero. With p or d spin, much of r²SCAN's and PBEsol's difference from HSE06 in a is this error in the core's treatment, so b and the atoms' spins compare the functionals more fairly. The field gradients weren't tested in that way. Quadrupole couplings of B, Zn, Ga, Ge and In may be somewhat off. Searching 61 defects again, with three times the random moves, found a lower state at 7 of their 183 stable charges (4%).", "definitions": "Couplings are for H = S·A·I, with the state's whole spin S, and include the sign of the isotope's magnetic moment. The isotropic part a is the contact term. The axial part b is half of the dipolar principal value of largest size, so an axial tensor has a + 2b along its axis and a − b across it. At g = 2, 28.0 MHz splits a line by 1 mT. Vzz is the electric field gradient's principal value of largest size, and η is |Vxx − Vyy|/|Vzz|. In the methods other than HSE06, b and Vzz are from the principal values whose axes lie nearest to HSE06's. An atom's spin is the net spin, in electrons, of all the space that is nearer to it than to any other atom, so a vacancy's is shared among its neighbours. The parts by angular momentum are those within its PAW sphere, which misses much of a diffuse orbital and can take in some of a neighbour's. Places are in Å from the defect's middle. They and the axes are in the Cartesian frame of the primitive cell below. A small v is a vacancy.", "notes": ["In the search this charge was never the lowest, at any Fermi level in the gap, so it would be seen only out of equilibrium, as after light or irradiation."], "structure_in_HSE06": {"in_words": "One Na lies between the sites, with 6 O at 2.14 to 2.49 Å and 1 B at 2.67 Å. One B lies on a 4-fold site of Si, with 4 O at 1.44 to 1.51 Å. Those two atoms are 2.67 Å apart.", "atoms_as_element_x_y_z_spin": ["Na 0.64 -1.07 0.47 0.00", "B -0.64 1.07 -0.47 0.00", "O -1.41 1.52 -1.59 0.00", "O -0.51 2.08 0.56 0.00", "O 0.71 0.65 -0.96 0.00", "O -1.26 -0.15 0.16 0.00", "O 2.39 -2.32 0.65 0.01", "O 0.67 -2.64 -1.12 0.13", "Si 2.18 -3.41 -0.67 0.50"]}, "spin_on_all_atoms_by_element": {"HSE06": {"B": 0.0, "Na": 0.0, "O": 0.46, "Si": 0.54}, "DD-PBE0": {"B": 0.0, "Na": 0.0, "O": 0.45, "Si": 0.55}, "r²SCAN": {"B": 0.0, "Na": 0.0, "O": 0.47, "Si": 0.53}, "PBEsol": {"B": 0.0, "Na": 0.01, "O": 0.49, "Si": 0.5}}, "isotopes": {"²³Na": {"I": "3/2", "γ/2π_MHz/T": 11.269, "Q_barn": 0.104, "natural_abundance_percent": 100.0, "tests_on_radicals": {"with s-like spin": {"all_electron_a_in_HSE06_MHz": 877, "VASP's_error_percent": {"HSE06": -3, "r²SCAN": -13, "PBEsol": -3}}}}, "¹¹B": {"I": "3/2", "γ/2π_MHz/T": 13.663, "Q_barn": 0.04059, "natural_abundance_percent": 80.1, "tests_on_radicals": {"with s-like spin": {"all_electron_a_in_HSE06_MHz": 375, "VASP's_error_percent": {"HSE06": 1, "r²SCAN": 2, "PBEsol": 4}}, "with pure p spin": {"all_electron_a_in_HSE06_MHz": -22.0, "VASP's_error_percent": {"HSE06": 99, "r²SCAN": -81, "PBEsol": 5}}, "VASP's_error_in_b_in_HSE06_percent": 2}}, "²⁹Si": {"I": "1/2", "γ/2π_MHz/T": -8.465, "natural_abundance_percent": 4.6832, "tests_on_radicals": {"with s-like spin": {"all_electron_a_in_HSE06_MHz": -416, "VASP's_error_percent": {"HSE06": 1, "r²SCAN": -5, "PBEsol": 2}}, "with pure p spin": {"all_electron_a_in_HSE06_MHz": -145, "VASP's_error_percent": {"HSE06": 3, "r²SCAN": -15, "PBEsol": 8}}, "VASP's_error_in_b_in_HSE06_percent": -1}}, "¹⁷O": {"I": "5/2", "γ/2π_MHz/T": -5.774, "Q_barn": -0.0256, "natural_abundance_percent": 0.038, "tests_on_radicals": {"with s-like spin": {"all_electron_a_in_HSE06_MHz": -275, "VASP's_error_percent": {"HSE06": 3, "r²SCAN": 15, "PBEsol": 6}}, "with pure p spin": {"all_electron_a_in_HSE06_MHz": -58.8, "VASP's_error_percent": {"HSE06": 5, "r²SCAN": 69, "PBEsol": 19}}, "VASP's_error_in_b_in_HSE06_percent": 2}}}, "about_the_shells": "No symmetry was imposed on the runs. The approximate point group has those of the crystal's operations that keep the nearby atoms within 0.07 Å (0.2 Å in a flexible network, if its bonds match), and the main spins and their couplings within 15%, in HSE06 or on a mesh if one was run. Spins and tensors are averaged over it, since the supercell and its k-point often have less symmetry than the defect. Where they split like nuclei by more than that, the group found is too low. A shell is the nuclei of one element that lie about as far from the defect's middle and whose principal values match within about 5% of the largest, by symmetry or by chance. Its values are their mean, and its place, neighbours and axis are those of one of them. Only the defect's own atoms, those with the most spin and the most strongly coupled are given, and none that lies nearly as close to the defect's image in the next cell. The values are for one frozen structure, whose spin can be gathered on fewer atoms than ESR finds. A real centre that hops or tunnels between like distortions shows their average, and one on another of the host's sites may differ.", "approximate_point_group": "C1", "shells": [{"nucleus": "²³Na", "count": 1, "role": "the defect's own", "place_Å": "0.64 -1.07 0.47", "from_the_nearest_atom_with_the_most_spin_Å": 3.02, "neighbours": "6 O at 2.14 to 2.49 Å", "spin_on_each_atom": {"HSE06": 0.003, "DD-PBE0": 0.003, "r²SCAN": 0.004, "PBEsol": 0.005}, "spin_in_its_sphere_in_HSE06": {"s": 0.001}, "isotropic_a_MHz": {"HSE06": 5.81, "DD-PBE0": 4.39, "r²SCAN": 7.02, "PBEsol": 9.99}, "axial_b_MHz": {"HSE06": 0.54, "DD-PBE0": 0.54, "r²SCAN": 0.54, "PBEsol": 0.5}, "principal_values_in_HSE06_MHz": [6.88, 5.47, 5.07], "axis_of_b_in_HSE06": "-0.08 0.76 0.65", "quadrupole_coupling_eQVzz/h_MHz": {"HSE06": -5.49, "DD-PBE0": -5.43, "r²SCAN": -5.26, "PBEsol": -5.16}, "η_in_HSE06": 0.45}, {"nucleus": "¹¹B", "count": 1, "role": "the defect's own", "place_Å": "-0.64 1.07 -0.47", "from_the_nearest_atom_with_the_most_spin_Å": 5.3, "neighbours": "4 O at 1.44 to 1.51 Å", "spin_on_each_atom": {"HSE06": 0.0, "DD-PBE0": 0.0, "r²SCAN": 0.0, "PBEsol": 0.0}, "isotropic_a_MHz": {"HSE06": 0.05, "DD-PBE0": 0.02, "r²SCAN": 0.1, "PBEsol": 0.22}, "core's_part_of_a_in_HSE06_MHz": 0.01, "axial_b_MHz": {"HSE06": 0.14, "DD-PBE0": 0.15, "r²SCAN": 0.14, "PBEsol": 0.14}, "principal_values_in_HSE06_MHz": [0.34, -0.13, -0.06], "axis_of_b_in_HSE06": "-0.49 0.85 0.19", "quadrupole_coupling_eQVzz/h_MHz": {"HSE06": -0.72, "DD-PBE0": -0.73, "r²SCAN": -0.73, "PBEsol": -0.68}, "η_in_HSE06": 0.57}, {"nucleus": "²⁹Si", "count": 1, "role": "the one with the most spin in HSE06", "place_Å": "2.18 -3.41 -0.67", "neighbours": "4 O at 1.66 to 1.75 Å", "spin_on_each_atom": {"HSE06": 0.504, "DD-PBE0": 0.519, "r²SCAN": 0.496, "PBEsol": 0.448}, "spin_in_its_sphere_in_HSE06": {"s": 0.102, "p": 0.1, "d": 0.028}, "isotropic_a_MHz": {"HSE06": -979, "DD-PBE0": -998, "r²SCAN": -962, "PBEsol": -891}, "axial_b_MHz": {"HSE06": -37.5, "DD-PBE0": -39.7, "r²SCAN": -37.1, "PBEsol": -31.6}, "principal_values_in_HSE06_MHz": [-1054, -946, -937], "axis_of_b_in_HSE06": "-0.01 0.00 1.00"}, {"nucleus": "¹⁷O", "count": 1, "place_Å": "0.67 -2.64 -1.12", "from_the_nearest_atom_with_the_most_spin_Å": 1.75, "neighbours": "2 Si at 1.60 to 1.75 Å and 1 Na at 2.23 Å", "spin_on_each_atom": {"HSE06": 0.128, "DD-PBE0": 0.13, "r²SCAN": 0.127, "PBEsol": 0.122}, "spin_in_its_sphere_in_HSE06": {"s": 0.018, "p": 0.068}, "isotropic_a_MHz": {"HSE06": -165, "DD-PBE0": -167, "r²SCAN": -168, "PBEsol": -159}, "core's_part_of_a_in_HSE06_MHz": 9.49, "axial_b_MHz": {"HSE06": -15.3, "DD-PBE0": -15.8, "r²SCAN": -15.3, "PBEsol": -13.7}, "principal_values_in_HSE06_MHz": [-195, -150, -148], "axis_of_b_in_HSE06": "0.83 -0.38 -0.40", "quadrupole_coupling_eQVzz/h_MHz": {"HSE06": -4.75, "DD-PBE0": -4.83, "r²SCAN": -4.51, "PBEsol": -4.53}, "η_in_HSE06": 0.51}, {"nucleus": "¹⁷O", "count": 1, "place_Å": "3.85 -3.70 -0.86", "from_the_nearest_atom_with_the_most_spin_Å": 1.71, "neighbours": "2 Si at 1.61 to 1.71 Å", "spin_on_each_atom": {"HSE06": 0.148, "DD-PBE0": 0.15, "r²SCAN": 0.146, "PBEsol": 0.14}, "spin_in_its_sphere_in_HSE06": {"s": 0.013, "p": 0.099}, "isotropic_a_MHz": {"HSE06": -119, "DD-PBE0": -123, "r²SCAN": -123, "PBEsol": -112}, "core's_part_of_a_in_HSE06_MHz": 16.5, "axial_b_MHz": {"HSE06": -22.8, "DD-PBE0": -23.3, "r²SCAN": -22.7, "PBEsol": -20.5}, "principal_values_in_HSE06_MHz": [-165, -97.8, -95.3], "axis_of_b_in_HSE06": "0.84 -0.18 0.51", "quadrupole_coupling_eQVzz/h_MHz": {"HSE06": -3.79, "DD-PBE0": -3.9, "r²SCAN": -3.5, "PBEsol": -3.48}, "η_in_HSE06": 0.84}, {"nucleus": "¹⁷O", "count": 1, "place_Å": "1.63 -4.74 0.16", "from_the_nearest_atom_with_the_most_spin_Å": 1.66, "neighbours": "2 Si at 1.60 to 1.66 Å", "spin_on_each_atom": {"HSE06": 0.026, "DD-PBE0": 0.025, "r²SCAN": 0.025, "PBEsol": 0.027}, "spin_in_its_sphere_in_HSE06": {"s": 0.006, "p": 0.01}, "isotropic_a_MHz": {"HSE06": -57.3, "DD-PBE0": -53.9, "r²SCAN": -59.4, "PBEsol": -62.8}, "core's_part_of_a_in_HSE06_MHz": 0.68, "axial_b_MHz": {"HSE06": -2.53, "DD-PBE0": -2.62, "r²SCAN": -2.54, "PBEsol": -2.29}, "principal_values_in_HSE06_MHz": [-62.3, -54.9, -54.6], "axis_of_b_in_HSE06": "-0.09 -0.40 0.91", "quadrupole_coupling_eQVzz/h_MHz": {"HSE06": -5.71, "DD-PBE0": -5.79, "r²SCAN": -5.5, "PBEsol": -5.49}, "η_in_HSE06": 0.2}, {"nucleus": "¹⁷O", "count": 1, "place_Å": "3.98 -1.71 -2.80", "from_the_nearest_atom_with_the_most_spin_Å": 3.26, "neighbours": "2 Si at 1.62 to 1.63 Å", "spin_on_each_atom": {"HSE06": 0.037, "DD-PBE0": 0.036, "r²SCAN": 0.036, "PBEsol": 0.037}, "spin_in_its_sphere_in_HSE06": {"s": 0.002, "p": 0.01}, "isotropic_a_MHz": {"HSE06": -19.8, "DD-PBE0": -18.1, "r²SCAN": -22.0, "PBEsol": -25.4}, "core's_part_of_a_in_HSE06_MHz": 1.58, "axial_b_MHz": {"HSE06": -2.69, "DD-PBE0": -2.76, "r²SCAN": -2.9, "PBEsol": -2.48}, "principal_values_in_HSE06_MHz": [-25.2, -17.2, -17.1], "axis_of_b_in_HSE06": "0.76 0.51 -0.40", "quadrupole_coupling_eQVzz/h_MHz": {"HSE06": -5.6, "DD-PBE0": -5.7, "r²SCAN": -5.35, "PBEsol": -5.3}, "η_in_HSE06": 0.19}, {"nucleus": "¹⁷O", "count": 1, "place_Å": "2.39 -2.32 0.65", "from_the_nearest_atom_with_the_most_spin_Å": 1.72, "neighbours": "2 Si at 1.60 to 1.72 Å and 1 Na at 2.16 Å", "spin_on_each_atom": {"HSE06": 0.011, "DD-PBE0": 0.01, "r²SCAN": 0.011, "PBEsol": 0.013}, "spin_in_its_sphere_in_HSE06": {"s": 0.002, "p": 0.004}, "isotropic_a_MHz": {"HSE06": -17.9, "DD-PBE0": -15.2, "r²SCAN": -18.6, "PBEsol": -24.0}, "core's_part_of_a_in_HSE06_MHz": 0.36, "axial_b_MHz": {"HSE06": -1.22, "DD-PBE0": -1.22, "r²SCAN": -1.2, "PBEsol": -1.14}, "principal_values_in_HSE06_MHz": [-20.3, -16.8, -16.6], "axis_of_b_in_HSE06": "-0.12 0.16 0.98", "quadrupole_coupling_eQVzz/h_MHz": {"HSE06": -5.67, "DD-PBE0": -5.75, "r²SCAN": -5.45, "PBEsol": -5.4}, "η_in_HSE06": 0.21}], "agreement_between_methods": {"about": "Each is against HSE06. The overlap is 1 − Σ|s − s′|/Σ(|s| + |s′|) over all atoms, and is 1 where their spins are the same. The counts and the mean are over the shells above that have a principal value of 5 MHz or more in HSE06, and the mean is of the changes' sizes, in the principal value whose axis lies nearest to that of HSE06's largest.", "DD-PBE0": {"overlap_of_the_atoms'_spins": 0.98, "shells_with_the_same_sign_of_a": "7 of 7", "same_strongest_shell": true, "mean_change_in_the_largest_principal_value_percent": 7}, "r²SCAN": {"overlap_of_the_atoms'_spins": 0.98, "shells_with_the_same_sign_of_a": "7 of 7", "same_strongest_shell": true, "mean_change_in_the_largest_principal_value_percent": 6}, "PBEsol": {"overlap_of_the_atoms'_spins": 0.93, "shells_with_the_same_sign_of_a": "7 of 7", "same_strongest_shell": true, "mean_change_in_the_largest_principal_value_percent": 20}}, "host_crystal": {"space_group": "P3_221", "primitive_cell_Å": ["4.9192 0.0000 0.0000", "-2.4596 4.2602 0.0000", "0.0000 0.0000 5.4160"], "supercell_matrix": [[-2, 1, 0], [-2, -3, 0], [2, 1, 2]], "nearest_image_Å": 13}, "run_times": ["a rough start in PBEsol or PBEsol+U, an HSE06 relaxation, and the couplings in HSE06 and then in the three other methods, in VASP (145 atoms): 4,298 s on 16 vCPUs (AMD EPYC)."]}